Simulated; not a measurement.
{"step": "Ir(CH2CHCH2)* → Ir(CH2CCH2)* + H*", "covered_by": "N*, 6 in the cell, or 5.8 a nm²", "face": "Ir(111)", "about": "Part of a network of reactions for the thermal atomic layer deposition of Ir on itself. The slab was cut from the crystal at rev-vdW-DF2's lattice (a = 3.859 Å), and is 11.1 Å thick, with its lowest 67% of atoms held. In rev-vdW-DF2's tests of this slab with Cl, CO and an adatom, a finer k-mesh than the energies' moved an energy of adsorption by up to 0.02 eV (1.0%), a wider cell (where the site was the same) by 0.05 eV (2.3%), and more held layers by 0.06 eV (2.9%), where the percentages are of those energies' mean size.", "method": "Plane-wave PAW DFT in our DFT code. rev-vdW-DF2 made the structures and vibrations, from starts that learned potentials proposed, and r²SCAN+rVV10, optB88-vdW and RPBE are single points on those structures. optB88-vdW is close kin to rev-vdW-DF2, so their agreement shows little. RPBE has no dispersion, so it binds large fragments too weakly, to the slab and to each other. A star marks what is adsorbed. Energies are electronic, with no zero-point energy unless they say so. PET-MAD ran with D3 dispersion. The slab is Ir96, with its lowest 64 atoms held, in a cell of 1.03 nm² by 30 Å, with a dipole correction. Its k-mesh is 2×2 shifted for structures and 3×3 shifted for energies, which are extrapolated from a Gaussian smearing of 0.2 eV. Each energy had a search for lower electronic states. rev-vdW-DF2's also tested for a magnet, and the other methods have spin only where it found one. In a bond or a structure the slab's atoms are marked (s) and the layer's (l), and z is from the slab's highest atom under the layer alone. Atoms count as bonded within 1.22 times the sum of their covalent radii plus 0.1 Å, and hollows of different stacking aren't told apart. Wavenumbers are with the slab held still, so by the reduced mass the stretch of a bond to one of its atoms is too low, by up to about half where that atom is much the lighter. The layer is held still too, so the stretch of a heavy atom's bond to one of its light atoms can be several times too low. The layer's copies are spectators, and whatever the equation names is added to them. Every structure has that same count, which stay whole on the slab but are arranged anew, and its energy is taken against the layer alone, as its own search arranged it, which needn't be the lowest way. What is added can squeeze the spectators into the rest of a small cell, which can cost more than on a wide face at this coverage. Only a metal atom that is added, bare or in a complex, may bond to spectators, and not if one of its ligands is their like. Any other bond to one counts as another species, and so as another step. Whether such a layer would form, or last at a process's temperature, isn't tested here. Each reactant and product is at its lowest found, in a cell of its own with the whole layer.", "the_layer_alone_in_rev-vdW-DF2": {"copies_by_their_bonds": {"N to 3 Ir": 6}}, "search": "The learned potential PET-MAD began 18 scans and 40 guesses with the bonds half made, tried tops in 80 further arrangements of the spectators, and refined the lowest. DFT tried 3 of its lowest paths, and a lower one may exist. Moves between sites, of the spectators too, are taken to be faster than the step.", "known_errors": ["Against 15 barriers of small molecules on Ru, Rh, Ir and NiAl, derived from measurements (three are those of functionals that match molecular beams, one of them RPBE), the mean absolute error was 0.41 eV (46% of the mean size) in rev-vdW-DF2, 0.50 (55%) in r²SCAN+rVV10, 0.35 (39%) in optB88-vdW and 0.16 (18%) in RPBE. On average rev-vdW-DF2 put the 7 from the gas 0.56 eV (77%) too low, the 5 splittings on the surface 0.29 eV (31%) too low and the 3 recombinations 0.28 eV (22%) too high. In rev-vdW-DF2, 29 differences between them of over 0.2 eV (0.87 on average) were 58% off, and 86% had the right sign. So rev-vdW-DF2 missed our pass mark (0.2 eV and 25%, with differences under 50% off and 85% right in sign). RPBE met it. Trends between faces are barely tested. No measured case had a halogen, a precursor or a large ligand, or was on Mo or a silicide.", "In all 26 whole reactions that were checked against tabulated enthalpies (of metal halides, carbonyls and RuO₄), all four methods put the way from the gaseous precursor to the film too far uphill, by a mean 1.6 to 1.9 eV a molecule (47% to 57% of the mean size). Their spread doesn't show this error, and how it's shared among the steps is unknown.", "That check is of clean faces. Among spectators only two values were checked, water's binding among O on Ru and CO's barrier to burning among O on Rh (with 0.44 of a layer, against the measured 0.5), and the mean absolute error was 0.18 eV (20% of the mean size) in rev-vdW-DF2, 0.33 (37%) in r²SCAN+rVV10, 0.18 (21%) in optB88-vdW and 0.27 (30%) in RPBE. These are too few for a pass.", "A lower arrangement may exist. A fragment that is no step's reactant has seldom had such a start.", "Of 161 random states and tops on covered faces, a search twice as long from another seed found one lower by over 0.1 eV for 29 (18%), by 1.12 eV at most, and only a higher one for 25. It found one for 1 of the 2 that had none.", "In 14 random cases with no spin in the narrower cells, VASP's r²SCAN+rVV10 gave the saddles' heights over their two ends within 0.008 eV of this program's on average (1.0% of their mean size), and 0.04 eV at worst."], "outcome": "The top is a saddle that was converged on DFT's forces, with a negative curvature along its mode. DFT relaxations from its two sides gave the structures before and after it. Those could stop at 0.05 eV/Å, so either may be a shelf and no true minimum. It's the highest point of a path of several stages, not all of which DFT followed.", "top_above_the_reactants_eV": {"covered": {"rev-vdW-DF2": 1.61, "r²SCAN+rVV10": 1.69, "optB88-vdW": 1.62, "RPBE": 1.38, "range": "0.31 eV, 20% of their mean size (0.08 eV without RPBE)"}, "clean": {"rev-vdW-DF2": 0.97, "r²SCAN+rVV10": 0.95, "optB88-vdW": 1.07, "RPBE": 1.42}}, "top_above_the_products_eV": {"covered": {"rev-vdW-DF2": 0.51, "r²SCAN+rVV10": 0.51, "optB88-vdW": 0.51, "RPBE": 0.41, "range": "0.10 eV, 21% of their mean size (0.00 eV without RPBE)"}, "clean": {"rev-vdW-DF2": 0.61, "r²SCAN+rVV10": 0.64, "optB88-vdW": 0.65, "RPBE": 0.6}}, "reaction_energy_eV": {"covered": {"rev-vdW-DF2": 1.1, "r²SCAN+rVV10": 1.17, "optB88-vdW": 1.11, "RPBE": 0.97, "range": "0.20 eV, 18% of their mean size (0.07 eV without RPBE)", "signs": "agree"}, "clean": {"rev-vdW-DF2": 0.36, "r²SCAN+rVV10": 0.31, "optB88-vdW": 0.42, "RPBE": 0.82}}, "rates": {"about": "By transition-state theory, at kT/h over the highest in free energy of the top and the two sides, with no tunnelling, diffusion or count of equivalent paths. Where two fragments meet, a constant is per site, and is to be multiplied by both coverages. The adsorbate's atoms vibrate harmonically on a rigid slab, with imaginary modes and those under 50 cm⁻¹ raised to that, which understates the entropy of what is loosely bound. They leave out the layer's own vibrations and the entropy of its arrangements.", "°C": [200, 300, 400], "forward": {"rev-vdW-DF2_zero_point_change_to_the_top_eV": -0.17, "rev-vdW-DF2_prefactor_over_the_top_at_300_°C_per_s": "4.0e+13", "log10_rate_constant_per_s": {"rev-vdW-DF2": [-1.8, 1.0, 2.9], "r²SCAN+rVV10": [-2.6, 0.3, 2.4], "optB88-vdW": [-1.9, 0.9, 2.9], "RPBE": [0.7, 3.0, 4.7], "range": [3.3, 2.7, 2.3], "range_without_RPBE": [0.8, 0.7, 0.5]}}, "backward": {"rev-vdW-DF2_zero_point_change_to_the_top_eV": -0.02, "rev-vdW-DF2_prefactor_over_the_top_at_300_°C_per_s": "8.2e+12", "log10_rate_constant_per_s": {"rev-vdW-DF2": [7.6, 8.6, 9.3], "r²SCAN+rVV10": [7.6, 8.6, 9.3], "optB88-vdW": [7.7, 8.6, 9.3], "RPBE": [8.8, 9.5, 10.0], "range": [1.2, 0.9, 0.7], "range_without_RPBE": [0.1, 0.0, 0.0]}}}, "in_rev-vdW-DF2": {"apart": {"Ir(CH2CHCH2)*": "Ir to 3 Ir; Ir to a spectator's N", "Ir(CH2CCH2)*": "Ir to 3 Ir; Ir to a spectator's N (×2)", "H*": "H to 1 Ir"}, "along_the_path": {"before": {"eV_against_the_top_on_the_structures_mesh": -1.49, "parting_C5–H6_Å": 1.09, "bonded": "Ir to 3 Ir"}, "top": {"eV_against_the_top_on_the_structures_mesh": 0.0, "parting_C5–H6_Å": 1.5, "bonded": "Ir to 3 Ir"}, "after": {"eV_against_the_top_on_the_structures_mesh": -0.27, "parting_C5–H6_Å": 2.29, "bonded": "Ir to 3 Ir"}}, "at_the_top": {"bonds_to_the_slab_Å": {"Ir1–Ir(s)": [2.51, 2.54, 2.78]}, "own_bonds_Å": {"C2–H3": 1.09, "C2–H4": 1.09, "Ir1–C5": 2.06, "C2–C5": 1.33, "Ir1–H6": 1.65, "Ir1–C7": 2.1, "C5–C7": 1.43, "C7–H8": 1.09, "C7–H9": 1.1}, "bader_charge_e": 0.26, "bader_charges_e": {"Ir1": 0.21, "C2": 0.03, "H3": 0.06, "H4": 0.07, "C5": -0.21, "H6": 0.04, "C7": -0.08, "H8": 0.07, "H9": 0.07}, "work_function_eV": {"the_layer_alone": 6.12, "with_it": 4.96}, "wavenumbers_cm-1": "627i 33 44 74 82 113 137 218 409 460 503 572 643 734 878 927 964 988 1069 1382 1417 1674 2015 2995 3043 3067 3138", "to_the_nearest_spectators_Å": ["Ir1–N(l) 3.70", "Ir1–N(l) 3.77", "Ir1–N(l) 3.88"], "structure_Å": "Ir1 0.00 0.00 1.91; C2 -0.80 -0.62 4.95; H3 -0.55 -0.35 5.98; H4 -1.74 -1.14 4.77; C5 0.04 -0.32 3.95; H6 -0.27 -1.31 2.87; C7 1.21 0.40 3.58; H8 1.29 1.47 3.83; H9 2.17 -0.11 3.51; Ir(s) -0.91 1.09 -0.16; Ir(s) 0.47 -1.35 -0.18; Ir(s) 1.75 0.96 -0.03; N(l) 3.18 1.70 1.09; N(l) -2.19 -2.96 1.12; N(l) -3.76 -0.47 1.09"}}, "doubts": ["Some of these results are doubtful; see the notes after them."], "notes_on_the_results": {"doubts": ["Past the top the piece that leaves is bonded to the complex's own metal atom, and not yet to the slab. DFT didn't follow the rest of the way, so the barrier may be too low."]}, "run_times": ["a search for a fragment's layers with the learned potential PET-MAD (116 atoms): 1,474 s on 16 vCPUs (AMD EPYC).", "anneals by molecular dynamics, and relaxations with a learned potential, and not DFT (102 atoms): 120 s on one shared H100.", "relaxations with a learned potential, and not DFT (102 atoms): 1 s on one shared H100.", "rev-vdW-DF2 relaxation of a slab in our DFT code, 4 runs (102 atoms): 79 to 98 s each on 16 vCPUs (AMD EPYC).", "rev-vdW-DF2 single point on a slab in our DFT code, with a search for lower electronic states, 4 runs (102 to 111 atoms): 42 to 710 s each on 16 vCPUs (AMD EPYC).", "a search for a fragment's poses with the learned potential PET-MAD (105 atoms): 838 s on 16 vCPUs (AMD EPYC).", "a search for a step's saddles with the learned potential PET-MAD, 2 runs (105 to 111 atoms): 1,003 to 1,684 s each on 16 vCPUs (AMD EPYC).", "a search for a fragment's poses among spectators with the learned potential PET-MAD (111 atoms): 473 s on 16 vCPUs (Intel Xeon).", "rev-vdW-DF2 search for a saddle and its ends in our DFT code, with the learned potential PET-MAD choosing the steps (111 atoms): 10,630 s on 16 vCPUs (AMD EPYC).", "r²SCAN+rVV10 single point on a slab in our DFT code, with a search for lower electronic states, 2 runs (102 to 111 atoms): 360 to 427 s each on 16 vCPUs (Intel Xeon).", "optB88-vdW single point on a slab in our DFT code, with a search for lower electronic states, 2 runs (102 to 111 atoms): 102 to 191 s each on 16 vCPUs (AMD EPYC, Intel Xeon).", "RPBE single point on a slab in our DFT code, with a search for lower electronic states, 2 runs (102 to 111 atoms): 93 to 159 s each on 16 vCPUs (AMD EPYC, Intel Xeon).", "rev-vdW-DF2 force constants of an adsorbate by finite differences in our DFT code, 2 runs (111 atoms): 699 to 717 s each on 16 vCPUs (AMD EPYC)."]}